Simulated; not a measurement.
{"formula": "LiSr2Ge3", "space_group": "Pnnm", "property": "electric field gradients and quadrupole couplings", "method": {"name": "r²SCAN", "program": "dft", "known_error": "In our tests on 74 crystals, 83 quadrupole couplings of various elements lay typically 10% from the measured ones, and within 25% four times in five, though small ones can be far off."}, "notes": ["The gradients are for atoms at rest. Vzz is the tensor's principal value of largest size. A coupling is the size of eQVzz/h, for the isotope's tabulated quadrupole moment Q (Stone, IAEA, INDC(NDS)-0833, 2021). A site's number counts its element's sites in the structure's order."], "caution": "Some of these results are doubtful; see the notes after them.", "structure": {"cell": {"a": 11.103, "b": 11.853, "c": 4.615}, "sites": [["Li", "4g", 0.1403, 0.2142, 0], ["Sr", "4g", 0.1788, 0.928, 0], ["Sr", "4g", 0.4502, 0.1507, 0], ["Ge", "4g", 0.1095, 0.4585, 0], ["Ge", "4g", 0.2463, 0.6354, 0], ["Ge", "4g", 0.4669, 0.5996, 0]], "relaxed_in": "r²SCAN", "starting_structure": "a calculated one from the Materials Project"}, "values": {"sites": {"Li": {"Vzz_1e21_V_per_m2": -0.03}, "Sr1": {"Vzz_1e21_V_per_m2": -3.33, "asymmetry": 0.31, "isotope": "87Sr", "quadrupole_coupling_size_MHz": 24.6, "highest_NQR_line_MHz": 4.07}, "Sr2": {"Vzz_1e21_V_per_m2": 1.3, "asymmetry": 0.9, "isotope": "87Sr", "quadrupole_coupling_size_MHz": 9.62, "highest_NQR_line_MHz": 1.49}, "Ge1": {"Vzz_1e21_V_per_m2": -10.5, "asymmetry": 0.76, "isotope": "73Ge", "quadrupole_coupling_size_MHz": 49.9, "highest_NQR_line_MHz": 7.92}, "Ge2": {"Vzz_1e21_V_per_m2": 8.31, "asymmetry": 0.65, "isotope": "73Ge", "quadrupole_coupling_size_MHz": 39.4, "highest_NQR_line_MHz": 6.33}, "Ge3": {"Vzz_1e21_V_per_m2": 5.23, "asymmetry": 0.82, "isotope": "73Ge", "quadrupole_coupling_size_MHz": 24.8, "highest_NQR_line_MHz": 3.89}}}, "ground_state": {"method": "r²SCAN", "program": "dft", "energy_above_hull_meV_per_atom": 0, "magnetic_order": "none"}, "notes_on_the_results": {"notes": ["At Sr1, Sr2, Ge1, Ge2 and Ge3, a coarser mesh of k-points may change the gradient by up to a quarter, or by 0.04 × 10²¹ V/m² where it is small.", "At Li the asymmetry comes out as 0.06, with Vzz along c, and 7Li's coupling and highest NQR line as 0.027 and 0.014 MHz. Only Vzz is given as a value, and it shows only that the gradient is near zero, since in a metal so small a one may be mostly the k-mesh's noise.", "Where the asymmetry is near 1, Vzz's sign and axis say little."]}, "run_times": {"this_property": ["r²SCAN single point with electric field gradients, 2 runs (24 atoms): 24 s (144 k-points) and 37 s (350 k-points) on 16 vCPUs."]}}